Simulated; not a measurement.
{"formula": "YHfSbO6", "space_group": "P-31c", "property": "electric field gradients and quadrupole couplings", "method": {"name": "r²SCAN", "program": "dft", "known_error": "In our tests on 74 crystals, 83 quadrupole couplings of various elements lay typically 10% from the measured ones, and within 25% four times in five, though small ones can be far off."}, "notes": ["The gradients are for atoms at rest. Vzz is the tensor's principal value of largest size. A coupling is the size of eQVzz/h, for the isotope's tabulated quadrupole moment Q (Stone, IAEA, INDC(NDS)-0833, 2021).", "Spin–orbit coupling is left out, which can move the gradients at and beside Hf and Sb. In our tests it moved some heavy elements' by next to nothing, and Bi's in Bi₂Se₃ by over half.", "The remaining notes are on the crystal's structure and ground state.", "The gap in r²SCAN is typically 20 to 30% too narrow, by our tests."], "values": {"sites": {"Y": {"Vzz_1e21_V_per_m2": 0.027, "asymmetry": 0.0}, "Hf": {"Vzz_1e21_V_per_m2": 18.4, "asymmetry": 0.0, "isotope": "177Hf", "quadrupole_coupling_size_MHz": 1501, "highest_NQR_line_MHz": 322}, "Sb": {"Vzz_1e21_V_per_m2": 2.71, "asymmetry": 0.0, "Vzz_axis": "along c", "isotope": "121Sb", "quadrupole_coupling_size_MHz": 35.6, "highest_NQR_line_MHz": 10.7}, "O": {"Vzz_1e21_V_per_m2": 7.43, "asymmetry": 0.38, "isotope": "17O", "quadrupole_coupling_size_MHz": 4.6, "highest_NQR_line_MHz": 1.34}}}, "structure": {"cell": {"a": 5.339, "c": 9.635}, "sites": [["Y", "2b", 0, 0, 0], ["Hf", "2c", "1/3", "2/3", 0.25], ["Sb", "2d", "2/3", "1/3", 0.25], ["O", "12i", 0.0139, 0.3627, 0.6369]], "relaxed_in": "r²SCAN", "starting_structure": "a calculated one from the Alexandria database"}, "ground_state": {"method": "r²SCAN", "program": "dft", "energy_above_hull_meV_per_atom": 72, "magnetic_order": "none"}, "notes_on_the_results": {"notes": ["By Löwdin's projections, Sb's p orbital along the axis of Vzz holds 0.58 electrons, and the two across it 0.59 each on average. These counts move charge from anions to cations, so they compare only between sites with like neighbours, and to about 0.03 electron. In our tests an imbalance of under 0.2 electron followed the gradient poorly."]}, "run_times": {"this_property": ["r²SCAN single point with electric field gradients (18 atoms, 196 k-points): 16 s on 4 vCPUs (AMD EPYC).", "r²SCAN single point (18 atoms, 196 k-points): 20 s on 4 vCPUs (AMD EPYC).", "Together these used 2.4 vCPU-minutes."]}}